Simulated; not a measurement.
{"formula": "Ba5IrBr5", "space_group": "C2/m", "property": "band gap", "method": {"name": "HSE06, without phonons or spin–orbit coupling", "program": "dft", "known_error": "We have no test on such magnets, and in our tests on 44 magnetic insulators of 3d metals HSE06 missed the measured gap by 0.7 eV on average."}, "notes": ["Whether the gap is direct is judged in the zone of the magnetic cell, which is twice as large as the crystal's primitive cell and folds its bands.", "In our tests on eight semiconductors of Ru or Ir, HSE06's gaps were 0.3 eV wider than measured on average, and r²SCAN's were the nearer in six.", "Spin–orbit coupling, which is left out, may change this gap.", "An atomic sphere holds only a third to three quarters of a 4d or 5d ion's spin.", "The remaining notes are on the crystal's structure and ground state.", "r²SCAN+rVV10 can choose the wrong magnetic order, or give one to a crystal that really has none."], "caution": "The crystal's structure or ground state is in some doubt; see the notes after the results.", "structure": {"cell": {"a": 15.113, "b": 6.557, "c": 9.282, "beta": 107.27}, "sites": [["Ba", "2a", 0, 0, 0], ["Ba", "4i", 0.3481, 0, 0.6883], ["Ba", "4i", 0.3629, 0, 0.1515], ["Ir", "2b", 0, 0.5, 0], ["Br", "2d", 0, 0.5, 0.5], ["Br", "4i", 0.177, 0, 0.844], ["Br", "4i", 0.1914, 0, 0.3331]], "relaxed_in": "r²SCAN+rVV10", "starting_structure": "a calculated one from the Alexandria database"}, "values": {"band_gap_eV": 0.52, "gap_type": "indirect", "least_direct_gap_eV": 0.61, "band_gap_with_spin_orbit_eV": null, "sizes_of_the_largest_moments_within_atomic_spheres_μB": {"Ir": 0.2}}, "ground_state": {"method": "r²SCAN+rVV10", "program": "dft", "energy_above_hull_meV_per_atom": 37, "band_gap_eV": 0.25, "band_gap_with_spin_orbit_eV": 0.23, "magnetic_order": "antiferromagnetic"}, "notes_on_the_results": {"notes": ["HSE06 with spin–orbit coupling isn't set up here for magnets. The change that the coupling makes in r²SCAN+rVV10 would leave a gap of 0.50 eV, but what it does to this partly filled shell there needn't hold in HSE06.", "The remaining notes are on the crystal's structure and ground state.", "In its magnetic order, a distortion shifts atoms by up to 0.01 Å, which is averaged out in the structure that is given."]}, "run_times": {"this_property": ["HSE06 single point with band energies, 2 runs (22 atoms, 8 k-points, spin-polarised): 69 s (bands at 6 k-points) and 75 s (bands at 7 k-points) on 32 vCPUs (Intel Xeon).", "PBEsol+U single point (22 atoms, 4 k-points, spin-polarised): 11 s on 4 vCPUs (Intel Xeon).", "HSE06 single point (22 atoms, 8 k-points, spin-polarised): 33 s on 32 vCPUs (Intel Xeon).", "Together these used 95 vCPU-minutes."]}}